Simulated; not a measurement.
{"fragment": "CCHCHCCC", "formula": "C6H2", "face": "Ru(10-11)", "about": "Part of a network of reactions for the thermal atomic layer deposition of Ru on itself. The slab was cut from the crystal at rev-vdW-DF2's lattice (a = 2.711, c = 4.276 Å), and is 6.5 Å thick, with its lowest 50% of atoms held. In rev-vdW-DF2 its surface energy is 10% above that of the lowest face that was tried, (0001). In rev-vdW-DF2's tests of this slab with Cl, CO and an adatom, a finer k-mesh than the energies' moved an energy of adsorption by up to 0.02 eV (1.0%), a wider cell (where the site was the same) by 0.008 eV (0.4%), and more held layers by 0.09 eV (4.8%), where the percentages are of those energies' mean size.", "method": "Plane-wave PAW DFT. rev-vdW-DF2 made the structures and vibrations, from starts that learned potentials proposed, and r²SCAN+rVV10, optB88-vdW and RPBE are single points on those structures. optB88-vdW is close kin to rev-vdW-DF2, so their agreement shows little, and RPBE has no dispersion, so it binds large fragments too weakly. A star marks what is adsorbed. Each fragment is alone in its cell on a clean face, where a film that grows is crowded and rough. Energies are electronic, with no zero-point energy unless they say so. The slab is Ru56, with its lowest 28 atoms held, in a cell of 0.93 nm² by 22.5 Å, with a dipole correction. Its k-mesh is 2×2 shifted for structures and 3×3 for energies, which are extrapolated from a Gaussian smearing of 0.2 eV. Each energy had a search for lower electronic states. rev-vdW-DF2's also tested for a magnet, and the other methods have spin only where it found one. Free molecules and solids were relaxed in rev-vdW-DF2 too, in cells and meshes of their own, and each method has one cutoff for them and the slab. Atoms count as bonded within 1.22 times the sum of their covalent radii plus 0.1 Å, and hollows of different stacking aren't told apart. Wavenumbers are with the slab held still, so by the reduced mass the stretch of a bond to one of its atoms is too low, by up to about half where that atom is much the lighter.", "search": "The learned potential PET-MAD relaxed 112 starts, which were made by docking it at random sites. It then tried 96 changes to the lowest. Another learned potential relaxed 144 more starts. DFT relaxed 4 of the proposed structures.", "known_errors": ["Against 9 binding energies of H, O and small molecules on Ru, Rh and Ir, derived from measurements, the mean absolute error was 0.33 eV (29% of the mean size) in rev-vdW-DF2, 0.49 (43%) in r²SCAN+rVV10, 0.33 (29%) in optB88-vdW and 0.29 (25%) in RPBE. In rev-vdW-DF2, all of them were too strong. RPBE's error is mostly that of NH₃ and two alkanes, which it binds too weakly or not at all. In rev-vdW-DF2, 7 differences between them of over 0.2 eV (0.61 on average) were 25% off, and 100% had the right sign. So rev-vdW-DF2 missed our pass mark (0.2 eV and 25%, with differences under 50% off and 85% right in sign). Trends between faces are barely tested. No measured case had a halogen, a precursor or a large ligand, or was on Mo or a compound.", "A random 75 early fragments were searched again, about three times as hard and from another seed. In rev-vdW-DF2 that found a state over 0.1 eV lower (3% of a mean formation energy) in 6 of them, by at most 0.8 eV. The larger ones among them had had about 50 to 65 starts on PET-MAD, where later ones have 112."], "first_starts_that_became_something_else_on_PET-MAD": {"cyclo[CCCCCHCH]*": 2, "CCHCCCC* + H*": 1, "CHCCHCCC*": 1, "cyclo[C(C)CCHCCH]*": 1, "others": 1}, "formation_energy_eV": {"reaction": "6 CH4(g) → CCHCHCCC* + 11 H2(g)", "rev-vdW-DF2": 5.25, "r²SCAN+rVV10": 5.91, "optB88-vdW": 5.56, "RPBE": 7.36, "range": "2.11 eV, 35% of their mean size (0.66 eV without RPBE)", "signs": "agree"}, "in_rev-vdW-DF2": {"bonded": "C to 4 Ru (×2); C to 2 Ru (×2); C to 1 Ru (×2)", "bonds_to_the_slab_Å": {"C1–Ru(s)": [2.07, 2.14, 2.23, 2.36], "C2–Ru(s)": [2.16, 2.3], "C3–Ru(s)": [2.06, 2.24], "C4–Ru(s)": [2.35], "C6–Ru(s)": [2.24], "C8–Ru(s)": [2.09, 2.11, 2.2, 2.22]}, "own_bonds_Å": {"C1–C2": 1.36, "C2–C3": 1.38, "C3–C4": 1.45, "C4–H5": 1.09, "C4–C6": 1.43, "C6–H7": 1.09, "C6–C8": 1.44}, "bader_charge_e": -1.45, "bader_charges_e": {"C1": -0.4, "C2": -0.34, "C3": -0.18, "C4": -0.06, "H5": 0.07, "C6": -0.06, "H7": 0.07, "C8": -0.55}, "work_function_eV": {"clean": 5.2, "with_it": 4.7}, "d_band_centre_of_the_bonded_atoms_when_clean_eV": -1.38, "largest_move_of_a_slab_atom_Å": 0.17, "wavenumbers_cm-1": "172 217 246 292 329 356 373 405 426 459 475 530 672 789 854 907 1052 1122 1176 1319 1338 1547 3065 3078", "poses_and_their_eV_above_it_on_the_structures_mesh": [["C to 4 Ru (×2); C to 2 Ru (×2); C to 1 Ru (×2)", 0.0], ["C to 4 Ru (×2); C to 2 Ru (×2)", 0.38], ["C to 4 Ru (×2); C to 2 Ru (×2); C to 1 Ru (×2)", 0.44]], "structure_Å": "C1 0.00 0.00 0.97; C2 1.24 -0.23 1.48; C3 2.47 -0.86 1.55; C4 3.11 -1.95 2.26; H5 2.58 -2.53 3.03; C6 4.51 -2.08 2.06; H7 5.12 -2.74 2.68; C8 5.03 -1.34 0.93; Ru(s) 1.35 1.31 -0.22; Ru(s) 1.38 -1.42 -0.32; Ru(s) -1.33 1.30 0.07; Ru(s) -1.26 -1.46 0.05; Ru(s) 3.64 -0.02 0.07; Ru(s) 3.62 -2.85 0.15; Ru(s) 6.23 -0.09 -0.23; Ru(s) 6.26 -2.76 -0.26"}, "run_times": ["a search for a fragment's poses with the learned potential PET-MAD (64 atoms): 564 s on 16 vCPUs (Intel Xeon).", "relaxations with a learned potential, and not DFT (64 atoms): 20 s on one shared H100.", "rev-vdW-DF2 relaxation of a slab, 5 runs (56 to 64 atoms): 27 to 149 s each on 16 vCPUs (AMD EPYC, Intel Xeon).", "rev-vdW-DF2 single point on a slab, with a search for lower electronic states, 3 runs (56 to 64 atoms): 19 to 271 s each on 16 vCPUs (AMD EPYC, Intel Xeon).", "r²SCAN+rVV10 single point on a slab, with a search for lower electronic states, 2 runs (56 to 64 atoms): 134 s each on 16 vCPUs (AMD EPYC).", "optB88-vdW single point on a slab, with a search for lower electronic states, 2 runs (56 to 64 atoms): 45 to 142 s each on 16 vCPUs (AMD EPYC, Intel Xeon).", "RPBE single point on a slab, with a search for lower electronic states, 2 runs (56 to 64 atoms): 65 to 100 s each on 16 vCPUs (Intel Xeon).", "rev-vdW-DF2 force constants of an adsorbate by finite differences in the DFT code, 2 runs (64 atoms): 232 to 465 s each on 16 vCPUs (AMD EPYC, Intel Xeon)."]}